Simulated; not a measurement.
{"formula": "ScCo12B6", "space_group": "R-3m", "property": "core-level shift in X-ray photoemission", "of": {"line": "B 1s", "reference": "ZrB₂, in space group 191"}, "method": {"name": "r²SCAN without spin–orbit coupling, with a core electron lifted to the Fermi level on one atom in a supercell of 76 atoms, and the valence electrons relaxed (ΔSCF). Our own script subtracts the reference crystal's result", "program": "VASP 6.6.1", "known_error": "Our only tests on magnets were ten lines of Fe, Co, Ni, NiO, Co₃Sn₂S₂, CuBi₂O₄ and VN (to which r²SCAN gives moments), of which divalent Cu's lay 1.5 eV below the measured one, and the others from 0.7 below to 0.4 above, while in ionic oxides without moments most lines were about 1 eV too high."}, "notes": ["The spins were started in the crystal's ferromagnetic order. The reference, ZrB₂, is calculated with no moments allowed, so any shift includes what the moments themselves do.", "A positive shift is a higher binding energy than the reference's. The initial-state part is from the level's depth in the ground state, and the screening part is positive where the hole is screened less well than in the reference. Satellites, vibrations and surfaces are left out.", "The level's depth is from the crystal's own cell, and the screening part from two runs of the supercell with the same settings, with the hole and without. There the hole's atom is a species of its own, and the others may have softer PAW files.", "The reference was calculated at its measured structure.", "The remaining notes are on the crystal's structure and ground state.", "r²SCAN puts the magnetic metals Cr, Fe and Co too low in energy beside many of their compounds, so one that has been made can seem unstable, most of all where that element is among its competing phases.", "r²SCAN can give a metal moments that are too large, or that the real one lacks, and can choose the wrong order."], "caution": "The crystal's structure or ground state is in some doubt; see the notes after the results.", "values": {"binding_energy_from_the_fermi_level_eV": 187.37, "binding_energy_shift_eV": -0.53, "initial_state_part_eV": -0.25, "screening_part_eV": -0.28, "counted_from": "the Fermi level", "reference_counted_from": "the Fermi level"}, "structure": {"cell": {"a": 9.304, "c": 7.289}, "sites": [["Sc", "3a", 0, 0, 0], ["Co", "18g", 0.3685, 0, 0.5], ["Co", "18h", 0.0896, 0.9104, 0.3628], ["B", "18h", 0.151, 0.849, 0.6161]], "relaxed_in": "r²SCAN", "starting_structure": "a calculated one from the Alexandria database"}, "ground_state": {"method": "r²SCAN", "program": "our DFT code", "energy_above_hull_meV_per_atom": 66, "magnetic_order": "ferromagnetic", "kind_of_order_is_decided_in_this_method": false}, "notes_on_the_results": {"notes": ["The remaining notes are on the crystal's structure and ground state.", "The magnetic order is undecided, since the lowest states are too close to rank with confidence."]}, "run_times": {"this_property": ["VASP, r²SCAN ground state with its core levels, 2 runs: 29 s (3 atoms, 8,379 k-points) and 16 min (19 atoms, 540 k-points, spin-polarised) on 16 vCPUs.", "VASP, r²SCAN ΔSCF core-level binding energy from a ground state and a core-hole run, 2 runs: 12 min (81 atoms, 48 k-points) and 88 min (76 atoms, 50 k-points, spin-polarised) on 16 vCPUs (AMD EPYC).", "Together these used 31 vCPU-hours.", "Its runs, timed or not, include those on its reference."]}}